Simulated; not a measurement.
{"formula": "NaLi2Fe(CO3)(PO4)", "space_group": "P2_1", "property": "band gap", "method": {"name": "HSE06, without phonons or spin–orbit coupling", "program": "dft", "known_error": "In our tests on 44 magnetic insulators of 3d metals, HSE06 missed the measured gap, mostly an edge of absorption, by 0.7 eV on average, and was usually too wide."}, "notes": ["Whether the gap is direct is judged in the zone of the magnetic cell, which is twice as large as the crystal's primitive cell and folds its bands.", "Excitations within a partly filled d shell can absorb light far below this gap.", "The remaining notes are on the crystal's structure and ground state.", "r²SCAN+U can choose the wrong magnetic order, or give one to a crystal that really has none."], "structure": {"cell": {"a": 5.044, "b": 6.482, "c": 8.533, "beta": 96.24}, "sites": [["Na", "2a", 0.2281, 0, 0.2681], ["Li", "2a", 0.2249, 0.4731, 0.2749], ["Li", "2a", 0.2999, 0.7459, 0.8984], ["Fe", "2a", 0.2868, 0.2275, 0.6658], ["C", "2a", 0.1691, 0.2367, 0.9575], ["P", "2a", 0.2302, 0.7353, 0.5927], ["O", "2a", -0.003, 0.2122, 0.8344], ["O", "2a", 0.0756, 0.2651, 0.4358], ["O", "2a", 0.0891, 0.26, 0.0938], ["O", "2a", 0.295, 0.5446, 0.6996], ["O", "2a", 0.3454, 0.7192, 0.4354], ["O", "2a", 0.3554, 0.9157, 0.6953], ["O", "2a", 0.4172, 0.2378, 0.9364]], "relaxed_in": "r²SCAN+U (U = 2.5 eV on Fe)", "starting_structure": "a calculated one from the Materials Project"}, "values": {"band_gap_eV": 4.22, "gap_type": "direct", "least_direct_gap_eV": 4.22, "sizes_of_the_largest_moments_within_atomic_spheres_μB": {"Fe": 3.47}}, "ground_state": {"method": "r²SCAN+U", "program": "dft", "energy_above_hull_meV_per_atom": 33, "band_gap_eV": 3.5, "magnetic_order": "antiferromagnetic"}, "run_times": {"this_property": ["HSE06 single point with band energies (52 atoms, 12 k-points, bands at 4 k-points, spin-polarised): 4.7 min on 16 vCPUs (Intel Xeon)."]}}